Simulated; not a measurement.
{"formula": "ScF3", "space_group": "Pm-3m", "property": "the elastic constants, and the bulk, shear and Young's moduli", "method": {"name": "small strains, starting from the crystal as relaxed in optB86b-vdW", "program": "VASP 6.6.1", "run_in": "optB86b-vdW", "as_run": ["VASP strained the relaxed crystal, in optB86b-vdW."], "in_general": "The cell is strained slightly along each independent direction, its atoms are relaxed, and the elastic constants are read from the stresses, in the ground state's own method and magnetic order. The moduli are Hill's means for a dense polycrystal at 0 K. They say how a perfect crystal gives at first, and nothing of when it yields or breaks. Our DFT code, VASP or ABINIT gives the forces and stresses, and our own scripts fit the constants to them. Outside our DFT code they also relax the atoms, and they correct VASP's stress for its cutoff."}, "notes": ["VASP strained the relaxed crystal, in optB86b-vdW."], "caution": "Some of these results are doubtful; see the notes after them.", "values": {"bulk_modulus_in_GPa": 93, "shear_modulus_in_GPa": 42, "Young's_modulus_in_GPa": 110}, "structure": {"cell": {"a": 4.04}, "sites": [["Sc", "1a", 0, 0, 0], ["F", "3d", 0.5, 0, 0]], "relaxed_in": "optB86b-vdW", "starting_structure": "a measured one from the Crystallography Open Database"}, "notes_on_the_results": {"notes": ["Elastic constants in GPa (atoms relaxed under strains of about 1%): C₁₁ = 245, C₁₂ = 17.9, C₄₄ = 18.5.", "A polycrystal, by Hill's mean: bulk modulus 93.5 GPa, shear modulus 42.1 GPa, Young's modulus 110 GPa, Poisson's ratio 0.30. The crystal is so anisotropic that the mean is only a rough guide, since Reuss's and Voigt's bounds put the shear modulus between 27.8 and 56.4 GPa."]}, "run_times": {"this_calculation": ["The learned potential PET-OMat, finite-difference Hessian to precondition DFT's relaxation, 2 runs (4 atoms): 1 s each on 4 vCPUs (Intel Xeon).", "VASP, optB86b-vdW relaxation in a fixed cell for the elastic constants, 2 runs (4 atoms, 7×7×7 k-mesh, 1 step): 23 to 33 s each on 16 vCPUs (AMD EPYC).", "Together these used 15 vCPU-minutes."]}}